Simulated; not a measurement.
{"material": "amorphous Si₇₅K₂₅ oxide", "nominal_atomic_percent": {"K": 9.52, "O": 61.9, "Si": 28.57}, "how_its_cells_were_made": "The learned potential PET-MAD-S 1.6 cooled 6 melts of about 101 atoms (starting temperature 4100 to 4300 K) at 90 to 95 K/ps, with its pressure corrected to DFT's, to 45% of their starting temperature, and then to 300 K in a few ps. VASP, in r²SCAN+rVV10 without spin, then relaxed each glass's atoms and volume at 0 K. Springs kept the hot anions from pairing. So fast a quench leaves more disorder than a real glass has, and the composition may really crystallise or unmix.", "cell": "Number 5 of 6. One cell's values scatter about the glass's.", "atoms_in_the_cell": {"K": 10, "O": 63, "Si": 29}, "structure": {"method": "A learned potential's quench, last relaxed in r²SCAN+rVV10 by our DFT code.", "cubic_cell_side_angstrom": 11.939, "positions_angstrom": {"K": [[8.51, 1.64, 8.09], [6.9, 4.07, 4.86], [5.32, 0.45, 4.58], [7.87, 2.87, 1.03], [4.29, 1.84, 1.45], [9.59, 7.94, 9.87], [11.57, 10.39, 6.7], [1.14, 2.65, 1.49], [10.25, 0.49, 0.15], [6.04, 9.84, 0.16]], "O": [[1.47, 4.38, 6.4], [2.45, 10.25, 7.7], [10.48, 2.52, 1.72], [9.39, 2.43, 10.55], [1.87, 3.0, 8.57], [9.38, 6.63, 4.67], [3.97, 7.48, 3.6], [11.92, 2.21, 6.83], [4.81, 6.24, 1.4], [2.61, 10.72, 10.36], [8.53, 11.87, 3.64], [6.47, 4.28, 10.87], [6.58, 7.8, 2.38], [11.6, 8.84, 8.63], [1.09, 6.94, 7.34], [0.04, 6.26, 4.65], [6.79, 9.27, 7.65], [7.21, 6.44, 9.52], [0.62, 0.38, 5.07], [6.78, 6.77, 6.83], [5.96, 4.69, 8.3], [0.24, 7.72, 2.47], [8.91, 2.53, 3.93], [1.67, 8.32, 4.62], [7.39, 1.34, 5.72], [10.0, 0.84, 5.64], [3.79, 0.76, 9.09], [10.44, 4.71, 6.12], [2.96, 5.36, 8.29], [8.77, 8.65, 6.17], [4.11, 3.62, 9.91], [11.51, 2.54, 4.19], [2.93, 11.35, 5.28], [2.64, 7.89, 1.24], [2.31, 1.22, 11.53], [2.46, 1.9, 6.14], [2.17, 8.25, 9.4], [7.13, 6.54, 0.21], [3.81, 8.9, 5.86], [2.71, 1.37, 3.51], [4.89, 10.95, 6.91], [4.55, 9.49, 9.08], [1.95, 4.73, 10.65], [10.34, 4.63, 3.38], [6.48, 1.0, 2.34], [6.96, 5.04, 2.46], [4.84, 0.29, 11.15], [0.53, 6.32, 0.31], [6.13, 2.14, 9.41], [6.5, 10.36, 2.95], [0.16, 6.48, 9.71], [6.3, 11.51, 9.02], [8.1, 4.31, 7.33], [3.1, 6.35, 5.79], [8.64, 8.89, 3.54], [6.48, 8.6, 4.98], [9.07, 6.35, 7.91], [2.24, 5.83, 2.35], [8.98, 5.08, 10.86], [11.39, 4.25, 11.07], [11.01, 8.72, 4.67], [8.12, 11.23, 1.0], [10.36, 4.12, 8.71]], "Si": [[2.71, 4.16, 9.35], [2.13, 5.76, 6.95], [0.27, 7.76, 4.1], [5.68, 3.73, 9.55], [7.46, 11.69, 2.36], [9.99, 3.86, 10.32], [8.59, 1.12, 4.74], [5.65, 10.28, 8.17], [3.56, 6.84, 2.17], [9.46, 8.24, 4.75], [11.45, 1.51, 5.42], [7.02, 8.92, 3.45], [2.2, 0.84, 4.88], [7.34, 5.72, 7.99], [7.18, 8.28, 6.41], [1.31, 6.95, 1.53], [10.29, 3.01, 3.18], [3.15, 7.74, 4.97], [0.51, 5.44, 10.88], [10.55, 5.5, 4.71], [9.63, 4.89, 7.51], [2.9, 9.66, 9.17], [7.44, 5.59, 10.88], [1.47, 2.87, 6.99], [3.45, 10.37, 6.42], [3.17, 0.32, 10.61], [0.73, 7.71, 8.76], [5.33, 0.75, 9.64], [6.46, 6.3, 1.71]]}}, "density": {"method": "The volume that VASP's r²SCAN+rVV10 gave after the learned potential's quench.", "known_error": "It was 4% from the measured density (root mean square) in 45 oxide glasses and dense films.", "g_per_cm3": 2.16}, "thermal_conductivity": {"method": "Calculated by the harmonic theory of Allen and Feldman, in r²SCAN+rVV10 without spin, by our plane-wave PAW DFT code. That relaxed the cell's atoms again at its volume, to 0.003 eV/Å, and found its force constants by perturbation theory, at 500 eV and Γ. They were interpolated to 4×4×4 wavevectors, with the long-ranged forces of the Born charges. A mode's diffusivity sums its couplings to the others by the heat flux, and we gave that sum's delta function a Gaussian's standard deviation of 1.3 meV, which is four spacings of the lower half of the modes. The modes have Bose–Einstein statistics, and the structure is frozen at every temperature. Anharmonicity, the long free paths of sound waves, any electrons' heat and a film's interfaces are left out.", "known_error": "It usually reads low, and it failed its check on films. For about 55 bulk oxide glasses at room temperature, it gave a median 0.8 of the measured value, and 0.65 to 1.1 for eight in ten. About a quarter of those were measured as diffusivities, which we multiplied by our own heat capacities. For 19 oxide and nitride films the median was 0.8 too, but that range was 0.5 to 1.6, and it predicted the changes between one laboratory's films no better than assuming none. In–Zn and In–Ga–Zn oxides read 0.45 to 0.75, and no oxide of Hf or Zr could be checked. Other temperatures are nearly unchecked, and the cold values can be much lower still, as Si₃N₄'s was at 100 K.", "at_300_k_w_per_m_k": 0.606, "along_x_y_and_z_at_300_k_w_per_m_k": [0.6, 0.644, 0.574], "by_temperature_w_per_m_k": {"100 K": 0.336, "150 K": 0.44, "200 K": 0.513, "250 K": 0.566, "300 K": 0.606, "400 K": 0.663, "500 K": 0.699, "600 K": 0.723}}, "dielectric_response": {"method": "Perturbation theory in r²SCAN+rVV10 by our DFT code, on a shifted 2×2×2 mesh, with the ions' part from the harmonic modes at Γ. One soft mode can dominate that part in a cell.", "known_error": "These weren't themselves checked against measurements. In 356 oxide cells both constants were a median 2% above those of a method in VASP, whose static constant erred by about 25% against measured oxides. That one was 1.6 to 1.8 times too high for five of nine films with much La or Zr, and only 0.4 to 0.6 of the four highest measured constants, those of Nb₂O₅, SrTa₂O₆, LaLuO₃ and a bismuth borate.", "electronic_dielectric_constant": 2.1, "static_dielectric_constant": 4.58, "mean_born_charges_e": {"K": 1.15, "O": -1.55, "Si": 2.98}}, "run_times": ["r²SCAN+rVV10 relaxation, perturbation theory with a field and Allen–Feldman sums in our DFT code (102 atoms): 540 s on 16 vCPUs (AMD EPYC)."]}